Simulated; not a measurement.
{"formula": "RbBaAs3", "space_group": "C2/m", "property": "spin–orbit splittings at the band edges", "method": {"name": "r²SCAN with spin–orbit coupling", "program": "our DFT code", "known_error": "In our tests on 11 semiconductors with no atom heavier than tellurium, r²SCAN's split-off energies were typically 5% under the measured ones (in Carrier and Wei, arXiv:cond-mat/0403409), while its gaps are usually too narrow, and its spin splittings have had only one test against measurement (Sakano et al., arXiv:1205.3005)."}, "notes": ["The bands, and so the gap, were made self-consistent with spin–orbit coupling, with no atom moved.", "The crystal has an inversion, which with time reversal keeps every level twofold, so no band's spins are split.", "Coordinates of k are in the reciprocal axes of the conventional cell."], "caution": "The crystal's structure or ground state is in some doubt; see the notes after the results.", "values": {"r²SCAN_gap_without_the_coupling_eV": 0.61, "r²SCAN_gap_with_the_coupling_eV": 0.61, "valence_top_at": "near k = (0, 0.67, 0.5)", "conduction_bottom_at": "near k = (0.8, 0.26, −0.52)", "valence_spin_splitting_meV": 0, "valence_spin_splitting_coefficient_α_eV_Å": 0, "conduction_spin_splitting_meV": 0, "conduction_spin_splitting_coefficient_α_eV_Å": 0}, "structure": {"cell": {"a": 9.576, "b": 8.686, "c": 9.191, "beta": 120.07}, "sites": [["Rb", "4g", 0, 0.2388, 0], ["Ba", "4i", 0.2599, 0, 0.4873], ["As", "4i", 0.1925, 0, 0.7998], ["As", "8j", 0.0437, 0.2361, 0.6524]], "relaxed_in": "r²SCAN+rVV10", "starting_structure": "a guess, made by putting other elements into another crystal's structure, and relaxing or resizing it with learned potentials"}, "ground_state": {"method": "r²SCAN+rVV10", "program": "our DFT code", "energy_above_hull_meV_per_atom": 29, "magnetic_order": "none"}, "repeats": [{"of": "a study of the band edges with spin–orbit coupling", "report": ["VASP calculated the crystal again in r²SCAN with spin–orbit coupling, self-consistently and with no atom moved. VASP's levels were taken at the k-points of our DFT code's edges. The bands without the coupling are our DFT code's.", "Band gap with the coupling: 0.60 eV, indirect, from a point near k = (0, 0.67, 0.5) to a point near k = (0.8, 0.26, −0.52). At the valence edge's k-point the direct gap is only 46 meV wider. Here k is in the reciprocal axes of the conventional cell.", "Without the coupling, neither edge is a threefold level that lies clear of the other bands, so no split-off energy is given.", "The crystal has an inversion, which with time reversal keeps every level twofold, so no band's spins are split."]}], "notes_on_the_results": {"notes": ["Without the coupling, neither edge is a threefold level that lies clear of the other bands, so no split-off energy is given.", "The remaining notes are on the crystal's structure and ground state.", "At its size, the gap in r²SCAN+rVV10 is typically 20 to 40% too narrow, by our tests, and can be under half the real one."]}, "run_times": {"this_property": ["Our DFT code, r²SCAN single point, 2 runs (10 atoms): 16 s (32 k-points) and 34 s (128 k-points) on 4 vCPUs (Intel Xeon).", "Our DFT code, r²SCAN single point with band energies, 2 runs (10 atoms, 64 k-points): 11 s (bands at 108 k-points) and 11 s (bands at 88 k-points) on 16 vCPUs (AMD EPYC).", "Our DFT code, r²SCAN single point with band energies (10 atoms, 64 k-points, bands at 17 k-points): 17 s on 4 vCPUs (Intel Xeon).", "Our DFT code, r²SCAN+SOC single point with band energies (10 atoms, 45 k-points, with a search for the band edges over many further k-points): 20 s on 16 vCPUs (Intel Xeon).", "Together these used 16 vCPU-minutes."]}}